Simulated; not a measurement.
{"guest": "F", "face": "Rh(100)", "about": "F in place of Rh, from the face inwards. That bears on whether it gathers at the face of a growing film of Rh, or is buried in it.", "method": "Plane-wave PAW DFT in VASP 6.6.1, with its usual datasets at 450 eV. rev-vdW-DF2 made the structures, from the proposals of the learned potential PET-MAD. RPBE, BEEF-vdW and r²SCAN+rVV10 are single points on those, with all lengths scaled to each one's own lattice. The face is an ideal one, in a small cell with no other defect, and energies are electronic unless they say otherwise. The slab is Rh48, 9.4 Å thick with its lowest 16 atoms held, in a cell of 0.58 nm² by 23 Å. Its k-mesh is 3×3 for structures and 5×5 for energies, which are extrapolated from a Gaussian smearing of 0.2 eV, and have a dipole correction. The slab's runs have no spin, and each state was tested for a magnet from one start in rev-vdW-DF2. Against rev-vdW-DF2's, lengths are +1.2% in RPBE, +1.2% in BEEF-vdW, -0.3% in r²SCAN+rVV10. The guest is counted from HF less ½ H2, in the gas, and the atom that it replaces from solid Rh.", "search": "One Rh atom was replaced in each of 3 of its planes. At each site, PET-MAD relaxed 32 starts up to 1.5 Å off the site, and DFT the lowest one or two that stayed within 2.4 Å of it and left the other atoms on theirs. Any structure in which whole planes of the film had slid was set aside, even if lower, since these values are for the unfaulted film. The guest may be lower between the atoms, on top of the face, or where a neighbour has filled the site, none of which is sought here, and nor is any barrier.", "known_errors": ["Our check against measurements, mostly quoted ones, had only lone atoms in pure metals, with no halogen and only two on a lattice site. It added the interstitials' zero-point energies. For the deepest H's energy against the enthalpy of solution in the bulk, in 14 cases (H), rev-vdW-DF2 was off by a mean 0.11 eV (24% of their mean size), and by 21% in the changes between them, which met our mark. The first figure is 42% in RPBE, 52% in BEEF-vdW and 23% in r²SCAN+rVV10. For the face's state against the deepest, beside the enthalpy of segregation, in 15 cases (C, S, Si and H), rev-vdW-DF2 was off by a mean 0.29 eV (23% of their mean size), and by 56% in the changes between them, which missed our mark. The first figure is 25% in RPBE, 25% in BEEF-vdW and 30% in r²SCAN+rVV10. Those on a lattice site were off by 0.70 eV (50%) and 0.75 eV (79%), against measurements that we had marked beforehand as weak.", "In random samples, the differences between a case's states and tops moved by a mean 0.01 eV (1% of their mean size) and at most 0.10 eV, in 174 cases, with two more k-points each way in rev-vdW-DF2. Lone atoms' formation energies then moved by a mean 0.01 eV (1% of their mean size) and at most 0.14 eV, in 171 cases. The Bader charges' grid wasn't tested.", "Our DFT code, a second code with its own datasets, differed on the energies between states and tops by a mean 0.02 eV (1% of their mean size) and at most 0.14 eV, in 122 cases, and in r²SCAN+rVV10 by a mean 0.02 eV (1% of their mean size) and at most 0.15 eV, in 122 cases. It didn't repeat the formation energies.", "On lattice sites, a larger slab moved those differences in rev-vdW-DF2 by a mean 0.11 eV (13% of their mean size) and at most 0.53 eV, in 18 cases, and the formation energies by a mean 0.09 eV (5% of their mean size) and at most 0.59 eV, in 20 cases.", "Between the atoms, a larger slab moved those differences in rev-vdW-DF2 by a mean 0.08 eV (4% of their mean size) and at most 0.37 eV, in 9 cases, and the formation energies by a mean 0.05 eV (4% of their mean size) and at most 0.20 eV, in 9 cases.", "With three times the starts, on the same potential, 1 of 119 states and 1 of 15 tops were new or over 0.05 eV lower."], "sites": [{"site_under_the_outermost_atoms_Å": 0.0, "outcome": "No minimum was found with the guest on that site. DFT's starts ended 2 with the guest over 2.4 Å from the site."}, {"site_under_the_outermost_atoms_Å": 1.8, "the_guest_lies": "in the site", "formation_energy_eV": {"rev-vdW-DF2": 3.74, "RPBE": 3.97, "BEEF-vdW": 3.56, "r²SCAN+rVV10": 3.63, "range": "0.41 eV, 11% of their mean size", "signs": "agree"}, "energy_over_that_at_3.7_Å_eV": {"rev-vdW-DF2": 0.08, "RPBE": 0.12, "BEEF-vdW": 0.07, "r²SCAN+rVV10": 0.06, "range": "0.06 eV, of values near zero", "signs": "agree"}, "in_rev-vdW-DF2": {"move_off_the_site_Å": 0.54, "height_over_the_clean_face's_outermost_atoms_Å": -2.36, "nearest_neighbours_Å": {"Rh": [2.34, 2.38, 2.4, 2.44, 2.71, 2.73, 2.79, 2.81]}, "bader_charge_e": -0.66, "largest_move_of_a_film_atom_Å": 0.09, "it_and_its_neighbours_Å": "F 0.00 0.00 -2.36; Rh 0.02 1.87 -3.76; Rh -1.93 -0.07 -3.75; Rh 1.96 -0.07 -3.75; Rh 0.02 -2.01 -3.75; Rh -1.90 1.85 -1.82; Rh 1.93 1.85 -1.83; Rh -1.89 -1.98 -1.83; Rh 1.92 -1.98 -1.83"}}, {"site_under_the_outermost_atoms_Å": 3.7, "the_guest_lies": "in the site", "formation_energy_eV": {"rev-vdW-DF2": 3.66, "RPBE": 3.84, "BEEF-vdW": 3.49, "r²SCAN+rVV10": 3.58, "range": "0.35 eV, 10% of their mean size", "signs": "agree"}, "in_rev-vdW-DF2": {"move_off_the_site_Å": 0.45, "height_over_the_clean_face's_outermost_atoms_Å": -3.38, "nearest_neighbours_Å": {"Rh": [2.35, 2.35, 2.49, 2.63, 2.64, 2.76, 2.76, 2.85, 2.85]}, "bader_charge_e": -0.66, "largest_move_of_a_film_atom_Å": 0.05, "it_and_its_neighbours_Å": "F 0.00 0.00 -3.38; Rh 0.21 1.73 -1.81; Rh -1.74 -0.22 -1.81; Rh -1.75 1.74 -3.76; Rh 2.12 -0.21 -1.83; Rh 0.20 -2.12 -1.83; Rh 2.12 1.72 -3.75; Rh -1.72 -2.13 -3.75; Rh 0.20 1.70 -5.66; Rh -1.71 -0.20 -5.66"}}], "doubts": ["Some of these results are doubtful; see the notes after them."], "notes_on_the_results": {"doubts": ["The state at 1.8 Å isn't the lowest that was found. A structure with the guest over 2.4 Å from the site lies 2.13 eV lower, in rev-vdW-DF2 on the structures' mesh, and such structures weren't sought for themselves."]}, "run_times": ["rev-vdW-DF2 single points on a crystal at several volumes in VASP (1 atoms): 361 s on 16 vCPUs (AMD EPYC).", "RPBE single points on a crystal at several volumes in VASP (1 atoms): 28 s on 16 vCPUs (Intel Xeon).", "BEEF-vdW single points on a crystal at several volumes in VASP (1 atoms): 242 s on 16 vCPUs (Intel Xeon).", "r²SCAN+rVV10 single points on a crystal at several volumes in VASP (1 atoms): 82 s on 16 vCPUs (AMD EPYC).", "a search with the learned potential PET-MAD, 4 runs (48 atoms): 40 to 79 s each on 16 vCPUs (AMD EPYC, Intel Xeon).", "rev-vdW-DF2 relaxation of a slab in VASP, with the learned potential PET-MAD choosing the steps, 8 runs (48 atoms): 665 to 2,322 s each on 16 vCPUs (AMD EPYC, Intel Xeon).", "rev-vdW-DF2 single point on a slab in VASP, with Bader's charges by critic2, 3 runs (48 atoms): 617 to 1,003 s each on 16 vCPUs (AMD EPYC, Intel Xeon).", "RPBE, BEEF-vdW and r²SCAN+rVV10 single points on a slab in VASP, 3 runs (48 atoms): 3,465 to 4,822 s each on 16 vCPUs (AMD EPYC, Intel Xeon).", "rev-vdW-DF2 test for spin in VASP, 3 runs (48 atoms): 1,162 to 5,243 s each on 16 vCPUs (AMD EPYC, Intel Xeon).", "rev-vdW-DF2 relaxation of a molecule, and its single points in four functionals, in VASP, 2 runs (2 atoms): 132 to 278 s each on 16 vCPUs (AMD EPYC, Intel Xeon)."]}